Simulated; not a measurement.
{"material": "A free film of monoclinic (P2₁/c) Hf0.5Zr0.5O2 with (-111) faces, 6 layers of cations thick, at its crystal's own lattice, bare, doped with 1 × (1 Y for Hf and 1 interstitial H) in the cell", "series": ["A free film of monoclinic (P2₁/c) Hf0.5Zr0.5O2 with (-111) faces, 6 layers of cations thick, at its crystal's own lattice, bare, doped with 1 × (a dopant's neutral group) in the cell. What changes is the dopant.", "A free film of a compound in the phase monoclinic (P2₁/c) with (-111) faces, 6 layers of cations thick, at its crystal's own lattice, bare, doped with 1 × (1 Y for the host's cation and 1 interstitial H) in the cell. What changes is the compound.", "A free film of Hf0.5Zr0.5O2, 6 layers of cations thick, with 4 in each, at its crystal's own lattice, doped with 1 × (1 Y for Hf and 1 interstitial H) in the cell. What changes is the phase and its face."], "method": "Plane-wave PAW DFT in VASP 6.6.1, with static nuclei and a 600 eV cutoff, on a neutral periodic film of Zr12Hf11YO48H with 14 Å of vacuum and a dipole correction. It was cut from the crystal's r²SCAN+rVV10 structure (indexed on a cell of 5.107, 5.209 and 5.268 Å at 90.0°, 99.2° and 90.0°), with a face of 6.726 × 7.295 Å at 63.6°. Hf and Zr fill alternate planes, which cross the film. Energies are on a 1×2 k-mesh that is shifted off Γ. Levels are on a 2×2 one with Γ, which can miss a band's edge, and so are HSE06's energies, as differences from r²SCAN+rVV10's. One-shot HSE06 is HSE06's energy and levels on r²SCAN+rVV10's orbitals, without self-consistency. There is no vibrational energy, substrate or electrode. The cell has 24 cation sites, 4 in each layer, so the dopants aren't dilute. At each depth the learned potential PET-MAD, with an electrostatic term of ours, searched their sites and surroundings, from the undoped film's r²SCAN+rVV10 structure. The dopants stay in the named layers of cations, or for an anion beside them, and anything that only balances their charge may lie about a layer further. The middle is only 2 layers under a face's, so it isn't the bulk. It is both central layers, which dopants may share, so the sign of the vacuum's step there can depend on which the search took. A dopant may also take a Zr's place, and that Zr then takes a nearby Hf's in its layer. r²SCAN+rVV10 relaxed the lowest few, with every atom free and steps from PET-MAD, and the other functionals' values are single points on the lowest that keeps the phase, or failing that the lowest. For the solution energy the undoped film takes up 1 cation of bixbyite Y2O3 and 0.5 H2O and gives off 1 cation of monoclinic HfO2, with molecules as free ones at 0 K. By our own mark, a doped film keeps its phase if the bonds of the half of its cations that lie furthest from the dopants are, as vectors, within 0.16 Å of the undoped film's on average.", "known_errors": ["r²SCAN+rVV10's segregation energies, against 4 estimated from annealed surfaces (Y in ZrO2 and Al2O3, Ca in MgO and Mg in Al2O3): 143% off on average (our mark is 50%), and 3 are too large in size; 4 of 4 have the right sign. This missed our marks. Their trends across dopants, and the solution energies, are unchecked.", "The crystals' ionisation energies in HSE06, one-shot or self-consistent, against 9 from photoemission on oxides and GaN: 7% off on average (our mark is 10%), and 3 are too large in size; the changes between them are 71% off (mark 50%), and 24 of 27 go the right way. This missed our marks.", "A search with twice the effort, from another seed, found a lower form, by over 0.05 eV a cell, in 3 of 35 of the dopants' depths that keep their phase. The largest gain was 1.05 eV a cell, or 70% of their mean solution energy.", "In PBEsol, Quantum ESPRESSO's energies for each area differ from VASP's by 1.1% on average, in 82 of our bare films.", "On average over the 306 of our bare Hf0.5Zr0.5O2 films that had both, one-shot HSE06 differs from self-consistent HSE06 by 0.2% in the energy for each area, +0.05 eV (+0.6%) in the ionisation energy and +0.13 eV (+2.4%) in the gap.", "A dopant's own empty level may be further off. One-shot gaps are wider than self-consistent ones by 10% in TiO2, 32% in CeO2, and within 5% of them in our other compounds that had both.", "A doped film often has several nearly tied forms, and which is lowest can change the vacuum's step by 1 eV, or as much as its whole size."], "thickness_at_the_crystal's_density_nm": 1.89, "segregation_energy_eV_per_Y": {"about": "The film's energy with the dopants there, over that with them in its middle.", "in the top layer": {"r²SCAN+rVV10": -1.722, "r²SCAN": -1.708, "PBEsol": -1.552, "LDA": -1.547, "one-shot HSE06": -1.754, "methods_agree_on_the_sign": "yes"}, "in the second layer": {"r²SCAN+rVV10": 0.026, "r²SCAN": 0.038, "PBEsol": 0.02, "LDA": 0.003, "one-shot HSE06": 0.04, "methods_agree_on_the_sign": "too close to tell"}}, "about_the_edges": "Against the vacuum beside each face. The film's own edges are its last filled and first empty levels, wherever in the film they lie.", "the_undoped_film's_own_edges_eV": {"r²SCAN+rVV10": {"top": {"ionisation_energy": 6.82, "electron_affinity": 2.87}, "bottom": {"ionisation_energy": 6.84, "electron_affinity": 2.89}, "gap": 3.95}, "one-shot HSE06": {"top": {"ionisation_energy": 7.57, "electron_affinity": 2.43}, "bottom": {"ionisation_energy": 7.59, "electron_affinity": 2.44}, "gap": 5.15}}, "about_the_sites": "Coordinations are Hoppe's effective ones, with their weighted bond lengths, and charges are Bader's.", "with_the_dopants": {"in the top layer": {"search": "PET-MAD relaxed 617 starts, of which 0 left the phase, and r²SCAN+rVV10 relaxed 3. Of PET-MAD's starts, 1 came from the forms that like dopants or hosts take. The others ended +0.05 and +0.10 eV from this one.", "r²SCAN+rVV10_change_in_the_bonds_far_from_them_A": 0.01, "that_change_in_each_layer_from_the_top_A": [0.2, 0.05, 0.02, 0.01, 0.0, 0.0], "solution_energy_eV_per_Y": {"r²SCAN+rVV10": -1.725, "r²SCAN": -1.609, "PBEsol": -1.518, "LDA": -1.78, "one-shot HSE06": -1.533, "methods_agree_on_the_sign": "yes"}, "change_from_the_undoped_film_in_the_top's_vacuum_over_the_bottom's_eV": {"r²SCAN+rVV10": -0.93, "r²SCAN": -0.93, "PBEsol": -0.9, "LDA": -0.92}, "the_film's_own_edges_eV": {"r²SCAN+rVV10": {"top": {"ionisation_energy": 5.89, "electron_affinity": 1.95}, "bottom": {"ionisation_energy": 6.83, "electron_affinity": 2.89}, "gap": 3.94}, "one-shot HSE06": {"top": {"ionisation_energy": 6.64, "electron_affinity": 1.51}, "bottom": {"ionisation_energy": 7.58, "electron_affinity": 2.45}, "gap": 5.14}}, "r²SCAN+rVV10_sites": [{"what": "Y", "depth_under_the_top_layer_A": -0.22, "coordination": 5.8, "bond_A": 2.274, "bader_charge_e": 2.24}, {"what": "H", "depth_under_the_top_layer_A": -1.93, "distances_to_those_before_A": [3.41]}]}, "in the second layer": {"search": "PET-MAD relaxed 661 starts, of which 0 left the phase, and r²SCAN+rVV10 relaxed 3. Of PET-MAD's starts, 3 came from the forms that like dopants or hosts take. The others ended +0.01 and +0.08 eV from this one.", "r²SCAN+rVV10_change_in_the_bonds_far_from_them_A": 0.01, "that_change_in_each_layer_from_the_top_A": [0.05, 0.13, 0.08, 0.03, 0.01, 0.0], "solution_energy_eV_per_Y": {"r²SCAN+rVV10": 0.023, "r²SCAN": 0.138, "PBEsol": 0.055, "LDA": -0.23, "one-shot HSE06": 0.26, "methods_agree_on_the_sign": "no"}, "change_from_the_undoped_film_in_the_top's_vacuum_over_the_bottom's_eV": {"r²SCAN+rVV10": 0.08, "r²SCAN": 0.08, "PBEsol": 0.08, "LDA": 0.08}, "the_film's_own_edges_eV": {"r²SCAN+rVV10": {"top": {"ionisation_energy": 6.8, "electron_affinity": 2.9}, "bottom": {"ionisation_energy": 6.73, "electron_affinity": 2.83}, "gap": 3.9}, "one-shot HSE06": {"top": {"ionisation_energy": 7.55, "electron_affinity": 2.45}, "bottom": {"ionisation_energy": 7.48, "electron_affinity": 2.38}, "gap": 5.1}}, "r²SCAN+rVV10_sites": [{"what": "Y", "depth_under_the_top_layer_A": 3.54, "coordination": 6.8, "bond_A": 2.255, "bader_charge_e": 2.24}, {"what": "H", "depth_under_the_top_layer_A": 4.49, "distances_to_those_before_A": [2.68]}]}, "in the middle": {"search": "PET-MAD relaxed 612 starts, of which 0 left the phase, and r²SCAN+rVV10 relaxed 4. Of PET-MAD's starts, 6 came from the forms that like dopants or hosts take. The others ended +0.02, +0.05 and +0.09 eV from this one.", "r²SCAN+rVV10_change_in_the_bonds_far_from_them_A": 0.02, "that_change_in_each_layer_from_the_top_A": [0.01, 0.01, 0.03, 0.13, 0.07, 0.03], "solution_energy_eV_per_Y": {"r²SCAN+rVV10": -0.003, "r²SCAN": 0.1, "PBEsol": 0.034, "LDA": -0.233, "one-shot HSE06": 0.221, "methods_agree_on_the_sign": "no"}, "change_from_the_undoped_film_in_the_top's_vacuum_over_the_bottom's_eV": {"r²SCAN+rVV10": 0.15, "r²SCAN": 0.15, "PBEsol": 0.15, "LDA": 0.15}, "the_film's_own_edges_eV": {"r²SCAN+rVV10": {"top": {"ionisation_energy": 6.87, "electron_affinity": 2.88}, "bottom": {"ionisation_energy": 6.73, "electron_affinity": 2.73}, "gap": 3.99}, "one-shot HSE06": {"top": {"ionisation_energy": 7.62, "electron_affinity": 2.43}, "bottom": {"ionisation_energy": 7.48, "electron_affinity": 2.29}, "gap": 5.19}}, "r²SCAN+rVV10_sites": [{"what": "Y", "depth_under_the_top_layer_A": 9.83, "coordination": 6.8, "bond_A": 2.254, "bader_charge_e": 2.23}, {"what": "H", "depth_under_the_top_layer_A": 10.84, "distances_to_those_before_A": [2.68]}]}}, "r²SCAN+rVV10_structure_with_the_dopants_in_the_top_layer": {"cell_A": [[6.726, 0.0, 0.0], [3.239, 6.537, 0.0], [0.0, 0.0, 33.0]], "fractional_positions": {"H": "0.5562 0.7422 0.7873", "O": "0.4656 0.8553 0.7702; 0.8621 0.9629 0.7548; 0.3452 0.5222 0.7541; 0.8290 0.5446 0.7385; 0.1030 0.1527 0.7380; 0.4898 0.1711 0.7080; 0.0464 0.7048 0.6984; 0.4158 0.8049 0.6917; 0.7862 0.2414 0.6702; 0.1466 0.3568 0.6596; 0.7013 0.8777 0.6532; 0.3890 0.5239 0.6371; 0.1143 0.9015 0.6260; 0.7918 0.5515 0.6119; 0.3540 0.0740 0.6070; 0.7126 0.1885 0.5948; 0.0922 0.5983 0.5734; 0.4512 0.7240 0.5633; 0.0068 0.2491 0.5568; 0.6942 0.8939 0.5430; 0.4173 0.2691 0.5297; 0.0957 0.9191 0.5166; 0.6580 0.4414 0.5106; 0.0119 0.5639 0.4986; 0.3980 0.9638 0.4788; 0.7560 0.0909 0.4676; 0.3120 0.6163 0.4610; 0.9986 0.2614 0.4474; 0.7214 0.6355 0.4337; 0.4002 0.2860 0.4212; 0.9622 0.8086 0.4151; 0.3168 0.9319 0.4033; 0.7000 0.3327 0.3829; 0.0628 0.4564 0.3721; 0.6154 0.9849 0.3654; 0.3059 0.6270 0.3524; 0.0265 0.0047 0.3385; 0.7086 0.6541 0.3255; 0.2666 0.1779 0.3190; 0.6224 0.2892 0.3071; 0.0148 0.6961 0.2881; 0.3673 0.8306 0.2776; 0.9190 0.3568 0.2715; 0.6008 0.9976 0.2488; 0.3328 0.3586 0.2389; 0.0248 0.0310 0.2294; 0.5655 0.5404 0.2261; 0.9407 0.6702 0.2127", "Hf": "0.2008 0.8379 0.7373; 0.5132 0.2144 0.6436; 0.4666 0.7655 0.6299; 0.8111 0.5840 0.5469; 0.7708 0.1335 0.5341; 0.1164 0.9513 0.4514; 0.0744 0.5017 0.4385; 0.4200 0.3183 0.3565; 0.3833 0.8641 0.3423; 0.7315 0.6840 0.2566; 0.6841 0.2427 0.2479", "Y": "0.7232 0.2939 0.7354", "Zr": "0.1666 0.3931 0.7234; 0.6971 0.8434 0.7191; 0.0317 0.6649 0.6339; 0.9884 0.2138 0.6223; 0.3364 0.0323 0.5395; 0.2954 0.5820 0.5260; 0.6411 0.3986 0.4437; 0.5988 0.9481 0.4307; 0.9457 0.7676 0.3481; 0.9024 0.3195 0.3354; 0.2439 0.1344 0.2559; 0.1952 0.6850 0.2388"}}, "run_times": ["a crystal's r²SCAN+rVV10 relaxation in VASP, with steps from PET-MAD, 2 runs (12 atoms): 255 to 473 s each on 16 vCPUs (AMD EPYC).", "a search of the faces with the learned potential PET-MAD, 2 runs (72 atoms): 281 to 416 s each on 16 vCPUs (AMD EPYC, Intel Xeon).", "a film's r²SCAN+rVV10 relaxation in VASP, with steps from PET-MAD, 11 runs (72 to 73 atoms): 932 to 1,708 s each on 16 vCPUs (AMD EPYC, Intel Xeon).", "a search of the dopants' sites with the learned potential PET-MAD, 12 runs (73 atoms): 201 to 478 s each on 32 vCPUs (AMD EPYC, Intel Xeon).", "a search of the dopants' sites with the learned potential PET-MAD, 5 runs (73 atoms): 26 to 110 s each on 8 vCPUs (AMD EPYC, Intel Xeon).", "a film's single points in VASP, in r²SCAN+rVV10, r²SCAN, PBEsol and the LDA, with Bader's charges by critic2, 4 runs (72 to 73 atoms): 1,475 to 3,007 s each on 16 vCPUs (AMD EPYC).", "a film's one-shot HSE06 single point in VASP, after one in r²SCAN+rVV10, 4 runs (72 to 73 atoms): 952 to 1,272 s each on 32 vCPUs (AMD EPYC, Intel Xeon).", "a crystal's single points in VASP, in r²SCAN+rVV10, r²SCAN, PBEsol and the LDA, with Bader's charges by critic2 (12 atoms): 233 s on 8 vCPUs (AMD EPYC).", "a crystal's one-shot HSE06 single point in VASP, after one in r²SCAN+rVV10, 2 runs (12 atoms): 135 to 269 s each on 8 vCPUs (AMD EPYC).", "a crystal's r²SCAN+rVV10 relaxation in VASP, with steps from PET-MAD (40 atoms): 1,171 s on 32 vCPUs (AMD EPYC).", "a crystal's single points in VASP, in r²SCAN+rVV10, r²SCAN, PBEsol and the LDA, with Bader's charges by critic2 (40 atoms): 1,337 s on 32 vCPUs (AMD EPYC).", "a crystal's one-shot HSE06 single point in VASP, after one in r²SCAN+rVV10 (40 atoms): 751 s on 16 vCPUs (AMD EPYC).", "a crystal's single points in VASP, in r²SCAN+rVV10, r²SCAN, PBEsol and the LDA, with Bader's charges by critic2 (12 atoms): 176 s on 16 vCPUs (AMD EPYC).", "a molecule's r²SCAN+rVV10 relaxation in VASP, and its single points in the other functionals (3 atoms): 457 s on 16 vCPUs (AMD EPYC)."]}